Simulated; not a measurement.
{"formula": "K2MnSe2S", "space_group": "P-1", "property": "orbital make-up of the electronic states", "method": {"name": "r²SCAN+rVV10, with Löwdin's projections of the states", "program": "our DFT code", "known_error": "In our tests on 61 crystals, our DFT code and VASP agreed within 0.05 eV on a centre and 1 point on a share nine times in ten, but another choice of orbitals often changes a share by 10 to 60% of itself, and typically moves a centre by 0.1 eV, or by 0.3 for an early metal's d and 0.7 for a metal's p."}, "notes": ["Our DFT code projects the states on free atoms' orbitals, made orthogonal by Löwdin's method, and our own script averages over energy, so counts and shares are approximate.", "A shell's centre is the mean energy of the middle 80% of its filled states, over all its element's atoms, and its marks are the means around their 10% and 90% points. Its count includes its share of the bonds, so a formally empty shell has one too.", "Energies are from the valence-band top, and states are counted down to −12 eV, or −17 for K 3p, Se 4p and S 3p. A shell may have gaps between its marks, so its centre is a mean and needn't be a level. Weight in a distant band can pull a mark far out, and the centre too.", "The shares of the highest filled and the lowest empty state are means over any states that are degenerate with them. Those within 0.3 eV can differ, since a flatter band nearby can outweigh that state.", "The rest of the states lies in shells that aren't named, such as most elements' outer s, or in no orbital, as between the atoms. Most metals' empty p shells aren't projected on, so their neighbours' counts and shares take in part of that weight.", "These states are calculated without spin–orbit coupling, which would split Se 4p.", "The remaining notes are on the crystal's structure and ground state.", "Without a U, the gap in r²SCAN+rVV10 of a compound with moments on an open d shell can be several times too narrow.", "r²SCAN+rVV10 can choose the wrong magnetic order, or give one to a crystal that really has none."], "values": {"filled_shells": {"K 3p": {"electrons_per_atom": 6.0, "centre_eV": -13.39, "lower_mark_eV": -13.6, "upper_mark_eV": -13.2}, "Mn 3d": {"electrons_per_atom": 5.5, "centre_eV": -2.77, "lower_mark_eV": -4.2, "upper_mark_eV": -0.7}, "Se 4p": {"electrons_per_atom": 4.9, "centre_eV": -1.66, "lower_mark_eV": -3.1, "upper_mark_eV": -0.4}, "S 3p": {"electrons_per_atom": 4.8, "centre_eV": -3.1, "lower_mark_eV": -4.5, "upper_mark_eV": -1.0}}, "shares_within_0.3_eV_of_the_valence_band_top_percent": {"Se 4p": 58, "Mn 3d": 30, "S 3p": 7, "the rest": 5}, "shares_within_0.3_eV_of_the_conduction_band_bottom_percent": {"Mn 3d": 36, "Se 4p": 33, "S 3p": 26, "the rest": 5}, "shares_of_the_highest_filled_state_percent": {"Se 4p": 54, "Mn 3d": 32, "S 3p": 9, "the rest": 5}, "shares_of_the_lowest_empty_state_percent": {"Mn 3d": 38, "Se 4p": 32, "S 3p": 26, "the rest": 5}}, "structure": {"cell": {"a": 6.662, "b": 6.96, "c": 8.67, "alpha": 71.2, "beta": 70.95, "gamma": 67.11}, "sites": [["K", "2i", 0.0905, 0.1821, 0.1427], ["K", "2i", 0.3497, 0.5418, 0.3221], ["Mn", "2i", 0.3807, 0.0444, 0.6669], ["Se", "2i", 0.1583, 0.3633, 0.7343], ["Se", "2i", 0.3833, 0.8136, 0.9204], ["S", "2i", 0.2876, 0.9432, 0.488]], "relaxed_in": "r²SCAN+rVV10", "starting_structure": "a calculated one from the Open Quantum Materials Database"}, "ground_state": {"method": "r²SCAN+rVV10", "program": "our DFT code", "energy_above_hull_meV_per_atom": 115, "magnetic_order": "antiferromagnetic"}, "notes_on_the_results": {"notes": ["The highest energy at which K 3p holds most of the states is −13.09 eV, with no empty range between that and the next filled states."]}, "run_times": {"this_property": ["Our DFT code, r²SCAN+rVV10 single point with density of states (24 atoms, 60 k-points, 315-point k-mesh for the density of states, spin-polarised): 3.6 min on 16 vCPUs (Intel Xeon)."]}}